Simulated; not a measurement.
{"formula": "Cu8GeS6", "space_group": "Pmn2_1", "property": "relaxed structure and formation energy", "method": {"name": "r²SCAN", "program": "dft", "known_error": "On compounds other than oxides and halides in our tests, it missed measured formation enthalpies by 0.06 eV per atom and volumes by 1.6% on average. Its competing phases and elements may have used any of our builds. Put on one zero, their energies agreed within 0.13 meV per atom in nine of ten, but about one magnetic run in fifty ended in another state."}, "notes": ["The hull is built from a list of measured and predicted phases of these elements, in the same method. Most of those were relaxed by a learned potential and then loosely by DFT, which in a few left the potential's cell as it was.", "In our tests the cohesive energies of 22 transition metals missed by 0.4 eV per atom on average, and a compound carries its elements' errors in proportion.", "A label such as Cu1 counts that element's sites, in the structure's order.", "The formation energy is relative to fcc Cu, diamond Ge and orthorhombic S₈.", "Our list of phases has no other structure of this formula, so none was compared.", "r²SCAN puts Cu's and Ag's filled d levels too high, so such a compound's gap is typically 0.6 to 1.1 eV too narrow, and can close."], "structure": {"cell": {"a": 7.007, "b": 6.947, "c": 9.765}, "sites": [["Cu", "2a", 0, 0.1096, 0], ["Cu", "2a", 0, 0.1993, 0.4339], ["Cu", "4b", 0.208, 0.6239, 0.8316], ["Cu", "4b", 0.2348, 0.665, 0.1076], ["Cu", "4b", 0.205, 0.0188, 0.2298], ["Ge", "2a", 0, 0.7482, 0.4828], ["S", "2a", 0, 0.2784, 0.2153], ["S", "2a", 0, 0.512, 0.6352], ["S", "2a", 0, 0.7776, 0.9808], ["S", "2a", 0, 1.0043, 0.6155], ["S", "4b", 0.2396, 0.258, 0.8597]], "relaxed_in": "r²SCAN", "before_relaxation": {"source": "a measured one from the Crystallography Open Database", "space_group": "Pmn2_1", "cell": {"a": 7.045, "b": 6.966, "c": 9.87}, "sites": [["Cu", "2a", 0, 0.101, 0], ["Cu", "2a", 0, 0.2292, 0.4586], ["Cu", "4b", 0.199, 0.6076, 0.8339], ["Cu", "4b", 0.2003, 0.6467, 0.1321], ["Cu", "4b", 0.211, 0.0244, 0.2393], ["Ge", "2a", 0, 0.7492, 0.4899], ["S", "2a", 0, 0.275, 0.2337], ["S", "2a", 0, 0.4998, 0.6267], ["S", "2a", 0, 0.7714, 0.9827], ["S", "2a", 0, 0.9976, 0.6229], ["S", "4b", 0.2418, 0.2564, 0.8691]]}}, "values": {"formation_energy_eV_per_atom": -0.247, "energy_above_hull_meV_per_atom": 71, "cohesive_energy_eV_per_atom": 3.76, "band_gap_eV": 0.99, "gap_is_direct": true, "least_direct_gap_eV": 0.99, "density_g_per_cm3": 5.4, "volume_Å3_per_atom": 15.84, "magnetic_order": "none", "dimensions_of_bonding": 3, "is_polar": true, "nearest_neighbours_Å": {"Ge–S": 2.19, "Cu–S": 2.2}, "neighbours": {"Cu1": "4 S (1 at 2.31, 2 at 2.40 and 1 at 2.41 Å) and 2 Cu at 2.74 Å [CuS₄, with angles of 89, 107, 112 and 124°]", "Cu2": "3 S (1 at 2.20, 1 at 2.23 and 1 at 2.93 Å, the nearest two 157° apart) and 6 Cu (2 at 2.59, 2 at 2.69 and 2 at 2.76 Å)", "Cu3": "4 S at 2.32 to 2.57 Å and 5 Cu at 2.59 to 3.00 Å", "Cu4": "4 S (2 at 2.20 to 2.24, 1 at 2.53 and 1 at 2.96 Å, the nearest two 152° apart) and 4 Cu at 2.69 to 3.00 Å [1 more S at 3.32 Å]", "Cu5": "3 S (1 at 2.31, 1 at 2.34 and 1 at 2.35 Å) and 5 Cu (3 at 2.74, 1 at 2.76 and 1 at 2.87 Å)", "Ge": "4 S (2 at 2.19, 1 at 2.20 and 1 at 2.22 Å) [GeS₄ tetrahedron, angles 102 to 113°]", "S1": "6 Cu at 2.20 to 2.44 Å", "S2": "1 Ge at 2.22 Å and 5 Cu (2 at 2.24, 2 at 2.53 and 1 at 2.93 Å)", "S3": "5 Cu (2 at 2.20, 1 at 2.31 and 2 at 2.32 Å)", "S4": "1 Ge at 2.20 Å and 5 Cu (1 at 2.23, 2 at 2.35 and 2 at 2.96 Å)", "S5": "1 Ge at 2.19 Å and 4 Cu at 2.34 to 2.57 Å"}, "shortest_distances_of_other_pairs_Å": {"Cu–Ge": 3.17}, "lowest_mixture_of_other_formulas": [{"formula": "Cu3GeS4", "space_group": "I-42m", "share_of_atoms": 0.533, "formation_energy_eV_per_atom": -0.429, "structure_is_from": "Alexandria"}, {"formula": "Cu3S2", "space_group": "P-42_1m", "share_of_atoms": 0.333, "formation_energy_eV_per_atom": -0.267, "structure_is_by_analogy": true}, {"formula": "Cu", "share_of_atoms": 0.133}], "energy_above_that_mixture_meV_per_atom": 71}, "measured": ["Measured at 293 K: a = 7.045 Å, b = 6.966 Å and c = 9.870 Å (Onoda et al., Acta Crystallographica B, 1999; COD 2105672). The relaxed volume is 1.9% smaller. In the measured cell, the relaxed fractional coordinates put the farthest atom 0.31 Å from its measured place. One Cu atom's nearest Cu in the measured crystal lies at 2.76 Å, and in the relaxed one those two lie 3.00 Å apart. One Cu atom's 3 nearest S in the measured crystal lie at a mean of 2.35 Å, and in the relaxed one the same atoms lie at a mean of 2.46 Å. Either the calculation or the measurement may be at fault, since published coordinates are often much less sure than the cell.", "Measured: density 5.358 g/cm³ (α, orthorhombic, from X-ray cell).", "Measured: density 5.24 g/cm³ (α, experimental density).", "Measured: formation enthalpy -429 kJ/mol (298 K, EMF).", "Measured: formation enthalpy -425.9 kJ/mol, or -0.2943 eV/atom (α, 298 K, EMF).", "Measured: volume 16.15 Å³/atom (293 K, diffraction)."], "notes_on_the_results": {"notes": ["DFT reaches this structure both by itself and after a learned potential has taken the relaxation's first steps. No distortion of lower symmetry was looked for, except any that an order of spins or orbitals brings, so the crystal may be unstable against one.", "Through its 3 to 4 S, each Cu shares edges with 0 to 4 Cu, and corners with 7 to 15 Cu (Cu–S–Cu 68 to 141°) and 2 to 3 Ge. Through its 4 S, Ge shares corners with 18 Cu.", "No moments survive from a start with parallel spins.", "The band gap is direct, at Γ."]}, "run_times": {"relaxation_and_ground_state": ["The learned potential PET-MAD, first guess at the structure, which DFT may not use (30 atoms): 19 s on 4 vCPUs (AMD EPYC).", "r²SCAN single point, 2 runs (30 atoms, 24 k-points, spin-polarised): 80 to 82 s each on 4 vCPUs (AMD EPYC).", "r²SCAN single point, 4 runs (30 atoms): from 31 s (90 k-points) to 53 s (128 k-points) on 16 vCPUs (AMD EPYC), summing to 2.7 min.", "r²SCAN relaxation, 4 runs (30 atoms): from 20 s (36 k-points, 2 steps) to 70 s (36 k-points, 11 steps) on 16 vCPUs (AMD EPYC), summing to 2.6 min.", "r²SCAN single point with band energies, 2 runs (30 atoms, 72 k-points): 31 s (bands at 4 k-points) and 59 s (bands at 72 k-points) on 16 vCPUs (AMD EPYC).", "Together these used 2.0 vCPU-hours."]}}